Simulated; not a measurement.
{"material": "amorphous La₆₉Hf₂₆Zr₅ oxide", "nominal_atomic_percent": {"Hf": 9.79, "La": 25.99, "O": 62.34, "Zr": 1.88}, "how_its_cells_were_made": "The learned potential PET-MAD-S 1.6 cooled 6 melts of about 100 atoms (starting temperature 4400 to 4500 K) at 96 to 99 K/ps, with its pressure corrected to DFT's, to 45% of their starting temperature, and then to 300 K in a few ps. VASP, in r²SCAN+rVV10 without spin, then relaxed each glass's atoms and volume at 0 K. Springs kept the hot anions from pairing. So fast a quench leaves more disorder than a real glass has, and the composition may really crystallise or unmix.", "cell": "Number 3 of 6. One cell's values scatter about the glass's.", "atoms_in_the_cell": {"Hf": 9, "La": 26, "O": 61, "Zr": 2}, "structure": {"method": "A learned potential's quench, last relaxed in r²SCAN+rVV10 by our DFT code.", "cubic_cell_side_angstrom": 11.511, "positions_angstrom": {"Hf": [[11.34, 5.95, 0.17], [3.36, 2.44, 4.87], [5.02, 2.5, 8.71], [3.27, 11.5, 6.85], [5.8, 7.47, 9.48], [9.67, 7.83, 2.4], [11.33, 7.16, 8.35], [9.13, 3.03, 2.16], [1.5, 8.16, 2.97]], "La": [[2.53, 7.95, 6.82], [3.58, 5.68, 3.72], [3.43, 11.15, 2.72], [2.08, 9.14, 11.09], [7.44, 11.08, 2.42], [5.5, 5.35, 6.86], [10.68, 1.74, 5.18], [11.35, 5.64, 5.22], [8.21, 5.29, 10.82], [6.9, 2.36, 4.79], [5.25, 10.77, 10.04], [9.02, 9.56, 10.74], [5.55, 7.85, 1.49], [5.47, 9.06, 5.16], [11.19, 11.22, 1.77], [5.49, 3.39, 1.77], [8.39, 8.02, 7.05], [1.31, 3.43, 2.22], [3.19, 5.45, 10.78], [1.66, 3.44, 7.64], [0.02, 10.79, 8.65], [7.62, 1.63, 10.66], [8.17, 11.46, 7.4], [8.85, 4.13, 7.52], [10.92, 2.54, 10.72], [2.72, 1.65, 10.88]], "O": [[3.49, 11.14, 0.15], [1.65, 6.78, 4.44], [7.54, 3.49, 0.62], [10.75, 3.37, 3.39], [3.26, 7.54, 2.13], [0.89, 1.59, 0.91], [9.9, 6.26, 7.07], [9.44, 1.45, 0.86], [5.17, 2.02, 10.8], [5.76, 5.91, 2.77], [2.24, 9.44, 4.44], [1.99, 1.6, 6.21], [4.29, 6.64, 8.55], [10.14, 4.34, 0.85], [3.42, 4.42, 1.36], [6.38, 0.93, 8.57], [9.02, 3.33, 9.7], [6.09, 6.36, 11.12], [6.02, 1.34, 2.66], [2.01, 3.95, 4.63], [11.04, 3.62, 6.6], [7.08, 10.88, 0.07], [0.11, 6.87, 2.01], [0.35, 0.11, 4.0], [1.07, 4.28, 11.34], [8.78, 1.41, 3.53], [6.43, 3.82, 8.6], [7.65, 3.95, 3.17], [10.45, 11.06, 6.44], [7.65, 7.78, 2.72], [3.64, 0.68, 8.69], [7.39, 4.56, 5.68], [11.43, 10.29, 10.98], [6.93, 9.14, 9.09], [5.4, 9.84, 2.88], [7.43, 9.96, 5.78], [7.23, 6.43, 8.43], [0.9, 1.65, 9.2], [4.24, 3.04, 6.86], [4.55, 8.57, 10.73], [4.24, 6.92, 5.57], [9.96, 8.72, 8.71], [1.25, 5.91, 7.53], [6.87, 7.12, 5.5], [1.61, 10.45, 6.85], [9.29, 0.11, 9.46], [3.01, 1.91, 2.95], [3.33, 3.56, 9.44], [1.61, 9.83, 1.77], [11.06, 8.92, 3.57], [9.32, 9.73, 1.63], [4.28, 9.76, 7.09], [1.48, 6.91, 11.07], [0.05, 8.2, 6.37], [9.49, 7.15, 0.46], [9.47, 6.34, 3.86], [10.55, 5.93, 9.8], [8.56, 1.98, 6.43], [4.89, 3.66, 4.29], [4.26, 0.52, 5.14], [1.25, 8.59, 8.88]], "Zr": [[0.28, 9.98, 5.26], [7.48, 5.93, 3.96]]}}, "density": {"method": "The volume that VASP's r²SCAN+rVV10 gave after the learned potential's quench.", "known_error": "It was 4% from the measured density (root mean square) in 45 oxide glasses and dense films.", "g_per_cm3": 6.94}, "thermal_conductivity": {"method": "Calculated by the harmonic theory of Allen and Feldman, in r²SCAN+rVV10 without spin, by our plane-wave PAW DFT code. That relaxed the cell's atoms again at its volume, to 0.003 eV/Å, and found its force constants by perturbation theory, at 500 eV and Γ. They were interpolated to 4×4×4 wavevectors, with the long-ranged forces of the Born charges. A mode's diffusivity sums its couplings to the others by the heat flux, and we gave that sum's delta function a Gaussian's standard deviation of 0.9 meV, which is four spacings of the lower half of the modes. The modes have Bose–Einstein statistics, and the structure is frozen at every temperature. Anharmonicity, the long free paths of sound waves, any electrons' heat and a film's interfaces are left out.", "known_error": "It usually reads low, and it failed its check on films. For about 55 bulk oxide glasses at room temperature, it gave a median 0.8 of the measured value, and 0.65 to 1.1 for eight in ten. About a quarter of those were measured as diffusivities, which we multiplied by our own heat capacities. For 19 oxide and nitride films the median was 0.8 too, but that range was 0.5 to 1.6, and it predicted the changes between one laboratory's films no better than assuming none. In–Zn and In–Ga–Zn oxides read 0.45 to 0.75, and no oxide of Hf or Zr could be checked. Other temperatures are nearly unchecked, and the cold values can be much lower still, as Si₃N₄'s was at 100 K.", "cautions": ["Some of these results are doubtful; see the notes after them."], "at_300_k_w_per_m_k": 0.72, "along_x_y_and_z_at_300_k_w_per_m_k": [0.753, 0.693, 0.715], "by_temperature_w_per_m_k": {"100 K": 0.404, "150 K": 0.536, "200 K": 0.624, "250 K": 0.682, "300 K": 0.72, "400 K": 0.765, "500 K": 0.788, "600 K": 0.802}, "notes_on_the_results": {"cautions": ["In this cell, the Bragg reflections are near or over our limit for a glass, so there may be some crystalline order."]}}, "dielectric_response": {"method": "Perturbation theory in r²SCAN+rVV10 by our DFT code, on a shifted 2×2×2 mesh, with the ions' part from the harmonic modes at Γ. One soft mode can dominate that part in a cell.", "known_error": "These weren't themselves checked against measurements. In 356 oxide cells both constants were a median 2% above those of a method in VASP, whose static constant erred by about 25% against measured oxides. That one was 1.6 to 1.8 times too high for five of nine films with much La or Zr, and only 0.4 to 0.6 of the four highest measured constants, those of Nb₂O₅, SrTa₂O₆, LaLuO₃ and a bismuth borate.", "electronic_dielectric_constant": 4.29, "static_dielectric_constant": 22.9, "mean_born_charges_e": {"Hf": 4.69, "La": 4.13, "O": -2.62, "Zr": 5.02}}, "run_times": ["r²SCAN+rVV10 relaxation, perturbation theory with a field and Allen–Feldman sums in our DFT code (98 atoms): 803 s on 16 vCPUs (AMD EPYC)."]}